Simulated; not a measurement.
{"formula": "Ba4YMn3O12", "space_group": "R-3m", "property": "electric field gradients and quadrupole couplings", "method": {"name": "r²SCAN+U (U = 1.7 eV on Mn)", "program": "dft", "known_error": "In our tests on 74 crystals, none a known magnet or with a U, 83 quadrupole couplings lay typically 10% from the measured ones, but small ones can be far off, and in four salts with nearly degenerate d orbitals Fe's Mössbauer splittings were mostly 1.6 to 3 times too large."}, "notes": ["The gradients are for atoms at rest. Vzz is the tensor's principal value of largest size. A coupling is the size of eQVzz/h, for the isotope's tabulated quadrupole moment Q (Stone, IAEA, INDC(NDS)-0833, 2021). A site's number counts its element's sites in the structure's order.", "The remaining notes are on the crystal's structure and ground state.", "r²SCAN+U can choose the wrong magnetic order, or give one to a crystal that really has none."], "caution": "Some of these results are doubtful; see the notes after them.", "structure": {"cell": {"a": 5.81, "c": 28.509}, "sites": [["Ba", "6c", 0, 0, 0.1304], ["Ba", "6c", 0, 0, 0.2834], ["Y", "3a", 0, 0, 0], ["Mn", "3b", 0, 0, 0.5], ["Mn", "6c", 0, 0, 0.4114], ["O", "18h", 0.1462, 0.8538, 0.4579], ["O", "18h", 0.1548, 0.8452, 0.622]], "relaxed_in": "r²SCAN+U (U = 1.7 eV on Mn)", "starting_structure": "a guess, made by putting other elements into another crystal's structure, and relaxing or resizing it with learned potentials"}, "values": {"sites": {"Ba1": {"Vzz_1e21_V_per_m2": 5.79, "asymmetry": 0.1, "isotope": "137Ba", "quadrupole_coupling_size_MHz": 33.0, "highest_NQR_line_MHz": 16.5}, "Ba2": {"Vzz_1e21_V_per_m2": 4.35, "asymmetry": 0.16, "isotope": "137Ba", "quadrupole_coupling_size_MHz": 24.8, "highest_NQR_line_MHz": 12.5}, "Y": {"Vzz_1e21_V_per_m2": 0.83, "asymmetry": 0.92}, "Mn1": {"Vzz_1e21_V_per_m2": -1.51, "asymmetry": 0.17, "Vzz_axis": "along c", "isotope": "55Mn", "quadrupole_coupling_size_MHz": 12.1, "highest_NQR_line_MHz": 3.6}, "Mn2": {"Vzz_1e21_V_per_m2": -1.6, "asymmetry": 0.13, "Vzz_axis": "towards a neighbouring O", "isotope": "55Mn", "quadrupole_coupling_size_MHz": 12.7, "highest_NQR_line_MHz": 3.81}, "O1": {"Vzz_1e21_V_per_m2": -6.17, "asymmetry": 0.11, "isotope": "17O", "quadrupole_coupling_size_MHz": 3.82, "highest_NQR_line_MHz": 1.14}, "O2": {"Vzz_1e21_V_per_m2": 5.66, "asymmetry": 0.09, "isotope": "17O", "quadrupole_coupling_size_MHz": 3.51, "highest_NQR_line_MHz": 1.05}}}, "ground_state": {"method": "r²SCAN+U", "program": "dft", "energy_above_hull_meV_per_atom": 12, "magnetic_order": "antiferromagnetic", "kind_of_order_is_decided_in_this_method": false}, "notes_on_the_results": {"notes": ["By Löwdin's projections, Mn1's d orbitals hold 5.04 electrons, and dxy + dx²−y² − (dxz + dyz)/2 − dz² is +0.01, with z along the axis of Vzz; Mn2's d orbitals hold 5.01 electrons, and dxy + dx²−y² − (dxz + dyz)/2 − dz² is −0.06, with z along the axis of Vzz. These counts move charge from anions to cations, so they compare only between sites with like neighbours, and to about 0.03 electron. A positive imbalance makes Vzz more positive, but uneven p orbitals, which aren't counted, often outweigh it.", "At Ba1, Ba2, Y, O1 and O2, a coarser mesh of k-points may change the gradient by up to a quarter, or by 0.04 × 10²¹ V/m² where it is small.", "The gradients are those of the magnetic state, whose order, uneven filling of the orbitals or slight distortion can give a site a gradient or an asymmetry that the structure's symmetry forbids. Where it makes a site's atoms differ, the largest is given. Vzz runs from −6.17 to −5.66 at O1 and from +4.93 to +5.66 at O2. An NQR line leaves out the hyperfine field of that order, which would split it.", "Where the asymmetry is near 1, Vzz's sign and axis say little.", "The remaining notes are on the crystal's structure and ground state.", "The magnetic order is undecided, since the lowest states are too close to rank with confidence.", "In its magnetic order, a distortion strains the crystal by up to 0.5% and shifts atoms by up to 0.02 Å, which is averaged out in the structure that is given.", "The electrons with a U may settle in several states, and this is the lowest that a search found in this cell.", "The ground state's Fermi level lies about 0.1 eV below a gap of about 2.8 eV, with 2 holes between them for every 40 atoms. A functional without exact exchange, or a high symmetry, can spread out a carrier that the real crystal traps.", "The crystal comes out as a metal with its U, which suits insulators: a U favours moments, and an order of charges or orbitals that would open a gap can be missed."]}, "run_times": {"this_property": ["r²SCAN+U single point with electric field gradients, 2 runs (40 atoms, spin-polarised): 1.7 min (96 k-points) and 2.8 min (200 k-points) on 16 vCPUs (AMD EPYC).", "r²SCAN+U single point (40 atoms, 196 k-points, spin-polarised): 4.5 min on 16 vCPUs (AMD EPYC).", "Together these used 2.4 vCPU-hours."]}}